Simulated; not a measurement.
{"formula": "GdTa3O9", "space_group": "P2_1/m", "property": "refractive index and optical absorption", "method": {"name": "r²SCAN by independent particles, moved to HSE06's gap, without excitons, local fields, phonons or spin–orbit coupling", "program": "dft", "known_error": "We have no test on magnets, and in our tests on 54 other crystals with direct gaps over 1.2 eV, it missed the refractive index measured below the gap by 3% on average."}, "notes": ["In a magnet one shift for all transitions is crude, and those within an ion's own shell, which colour many such crystals, are missing. r²SCAN misplaces the f levels of Gd, so the transitions from or to them are unreliable.", "The onsets share the error of HSE06's gap. In our tests on 35 oxides of early transition metals to which it gave over 4 eV, HSE06's gap was always wider than the measured one, mostly an edge of absorption, by 1.0 eV on average.", "The remaining notes are on the crystal's structure and ground state.", "In a wide-gap oxide of Ti, V, Nb, Ta, Mo or W, the gap in r²SCAN is typically 0 to 15% below the measured edge of absorption, by our tests.", "r²SCAN can choose the wrong magnetic order, or give one to a crystal that really has none."], "caution": "The crystal's structure or ground state is in some doubt; see the notes after the results.", "structure": {"cell": {"a": 5.313, "b": 7.485, "c": 8.223, "beta": 92.44}, "sites": [["Gd", "2e", 0.0338, 0.25, 0.4349], ["Ta", "2a", 0, 0, 0], ["Ta", "4f", 0.4729, 0.0074, 0.6984], ["O", "2e", 0.0947, 0.25, 0.9807], ["O", "2e", 0.3422, 0.25, 0.657], ["O", "2e", 0.4295, 0.25, 0.3122], ["O", "4f", 0.1506, 0.5613, 0.7855], ["O", "4f", 0.2616, 0.5409, 0.467], ["O", "4f", 0.3226, 0.5536, 0.1204]], "relaxed_in": "r²SCAN", "starting_structure": "a calculated one from the Materials Project"}, "values": {"refractive_index_at_long_wavelengths": 2.13, "electronic_permittivity": 4.55, "refractive_index_at_589_nm": 2.19, "refractive_index_at_589_nm_by_polarisation": {"at 20° from c": 2.13, "at 22° from a": 2.2, "along b": 2.23}, "birefringence_at_long_wavelengths": 0.083, "birefringence_at_589_nm": 0.096, "abbe_number": 30, "onset_of_direct_absorption_at_1_per_μm_eV": 5.06, "onset_above_band_gap_eV": 0.17, "onset_of_direct_absorption_at_10_per_μm_eV": 5.2, "direct_absorption_at_589_nm_per_μm": 0, "efficiency_of_an_ideal_solar_cell_0.5_μm_thick_by_direct_absorption_percent": 0.0}, "ground_state": {"method": "r²SCAN", "program": "dft", "energy_above_hull_meV_per_atom": 0, "magnetic_order": "antiferromagnetic", "kind_of_order_is_decided_in_this_method": false}, "notes_on_the_results": {"notes": ["Every transition is moved up by 1.04 eV, which makes the least direct gap 5.06 eV, as in HSE06. The band gap in HSE06 is 4.88 eV, and without phonons nothing is absorbed between the two.", "The transition across r²SCAN's least direct gap, at Γ, is allowed: its Kane energy 2|p|²/m is 1.19 eV, as a mean over polarisations.", "Some polarisation reaches 1 per μm at 5.06 eV, and at 5.23 eV all of them do, a spread of 0.17 eV. The first polarisation lies along b and the last at 39° from a, 90° apart.", "Up to 12 eV, the mean ε₂, smoothed, has peaks of 6.7 at 6.6 eV and 4.6 at 11.1 eV.", "The remaining notes are on the crystal's structure and ground state.", "Learned potentials relaxed some other structures of this formula and put them higher, and DFT didn't calculate them, so one may still be lower.", "The magnetic order is undecided, since the lowest states are too close to rank with confidence."]}, "run_times": {"this_property": ["HSE06 single point with band energies (26 atoms, 16 k-points, bands at 3 k-points, spin-polarised): 84 s on 16 vCPUs (AMD EPYC).", "r²SCAN single point with independent-particle optics, 2 runs (26 atoms, 126 k-points, spin-polarised): 2.8 min (1 k-point for the optics, 98 empty bands) and 43 min (127 empty bands) on 16 vCPUs (AMD EPYC).", "Together these used 13 vCPU-hours."]}}